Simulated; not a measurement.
{"formula": "Sr2InTeO6", "space_group": "P2_1/c", "property": "plasma frequency and Fermi velocity", "method": {"name": "r²SCAN", "program": "The DFT code and BoltzTraP2 26.3.1", "known_error": "In our tests on 28 metals, its plasma frequencies missed the measured ones by 13% in the median and were mostly too high, most of all in the magnets Fe and FeSn, at 1.7 and 2.6 times the measured."}, "notes": ["BoltzTraP2 interpolated the bands from 534 irreducible k-points. The sums over the Fermi surface are at 300 K, without spin–orbit coupling. The plasma frequency is Drude's, unscreened. All electrons are taken to have one mean free path λ, which isn't calculated. Correlations that make electrons heavier are left out."], "caution": "The crystal's structure or ground state is in some doubt; see the notes after the results.", "structure": {"cell": {"a": 5.798, "b": 5.856, "c": 10.049, "beta": 125.15}, "sites": [["Sr", "4e", 0.258, 0.0353, 0.75], ["In", "2a", 0, 0, 0], ["Te", "2d", 0.5, 0, 0.5], ["O", "4e", 0.1835, 0.0203, 0.2588], ["O", "4e", 0.2619, 0.7064, 0.0388], ["O", "4e", 0.3371, 0.2225, 0.041]], "relaxed_in": "r²SCAN", "starting_structure": "a calculated one from the Alexandria database"}, "values": {"plasma_frequency_eV": 2.72, "rms_fermi_velocity_1e5_m_per_s": 5.27, "resistivity_times_mean_free_path_1e-16_ohm_m2": 36.5, "lowest_plasma_frequency_eV": 2.56, "highest_plasma_frequency_eV": 2.9, "resistivity_times_mean_free_path_along_best_axis_1e-16_ohm_m2": 31.7, "resistivity_times_mean_free_path_along_worst_axis_1e-16_ohm_m2": 42.9}, "ground_state": {"method": "r²SCAN", "program": "dft", "energy_above_hull_meV_per_atom": 102, "magnetic_order": "none"}, "notes_on_the_results": {"notes": ["The plasma frequency is 2.90 eV along b, 2.71 at 7° from the normal to the ab plane and 2.56 at 7° from a, with a root mean square of 2.72. On their own k-mesh, these sums have 0.14 states per eV and atom at the Fermi level.", "The resistivity times λ is 31.7 × 10⁻¹⁶ Ω m² along b, 36.8 at 5° from the normal to the ab plane and 42.9 at 5° from a, with a harmonic mean of 36.5.", "The remaining notes are on the crystal's structure and ground state.", "By the formula's charges, its Te has a partly filled s shell, so in the real crystal those ions may split into two valences and open a gap. In our tests BaBiO₃, SrBiO₃ and BiO₂ were metals with one Bi site, but had gaps in lower forms with two."]}, "run_times": {"this_property": ["r²SCAN single point with band energies, 5 runs (20 atoms, 150 k-points): from 13 s (bands at 84 k-points) to 38 s (bands at 320 k-points) on 16 vCPUs (AMD EPYC), summing to 2.1 min.", "BoltzTraP2, band interpolation and Boltzmann transport, 3 runs (20 atoms, 2 bands): from 3 s (84 irreducible k-points) to 4 s (534 irreducible k-points) on 4 vCPUs (AMD EPYC), summing to 10 s.", "Together these used 34 vCPU-minutes."]}}